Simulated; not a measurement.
{"step": "TaCl5* → TaCl4* + Cl*", "covered_by": "N(CH3)2*, 6 in the cell, or 3.9 a nm²", "face": "TaSi₂(10-12)", "about": "Part of a network of reactions for the thermal atomic layer deposition of TaSi2 on itself. The slab was cut from the crystal at rev-vdW-DF2's lattice (a = 4.800, c = 6.586 Å), and is 7.6 Å thick, with its lowest 52% of atoms held and Si outermost. In rev-vdW-DF2 it had the lowest surface energy of 24 endings of 6 low-index faces that aren't polar, each in its smallest cell, at chemical potentials midway between those of the film's equilibria with its two neighbouring solids. In rev-vdW-DF2's tests of this slab with Cl, CO and an adatom, a finer k-mesh than the energies' moved an energy of adsorption by up to 0.009 eV (0.6%), a wider cell (where the site was the same) by 0.01 eV (0.7%), and more held layers by 0.06 eV (3.8%), where the percentages are of those energies' mean size.", "method": "Plane-wave PAW DFT in our DFT code. rev-vdW-DF2 made the structures and vibrations, from starts that learned potentials proposed, and r²SCAN+rVV10, optB88-vdW and RPBE are single points on those structures. optB88-vdW is close kin to rev-vdW-DF2, so their agreement shows little. RPBE has no dispersion, so it binds large fragments too weakly, to the slab and to each other. A star marks what is adsorbed. Energies are electronic, with no zero-point energy unless they say so. PET-MAD ran with D3 dispersion. The slab is Ta27Si60, with its lowest 45 atoms held, in a cell of 1.53 nm² by 25 Å, with a dipole correction. Its k-mesh is 2×2 shifted for structures and 3×3 shifted for energies, which are extrapolated from a Gaussian smearing of 0.2 eV. Each energy had a search for lower electronic states. rev-vdW-DF2's also tested for a magnet, and the other methods have spin only where it found one. In a bond or a structure the slab's atoms are marked (s) and the layer's (l), and z is from the slab's highest atom under the layer alone. Atoms count as bonded within 1.22 times the sum of their covalent radii plus 0.1 Å, and hollows of different stacking aren't told apart. Wavenumbers are with the slab held still, so by the reduced mass the stretch of a bond to one of its atoms is too low, by up to about half where that atom is much the lighter. The layer is held still too, so the stretch of a heavy atom's bond to one of its light atoms can be several times too low. The layer's copies are spectators, and whatever the equation names is added to them. Every structure has that same count, which stay whole on the slab but are arranged anew, and its energy is taken against the layer alone, as its own search arranged it, which needn't be the lowest way. What is added can squeeze the spectators into the rest of a small cell, which can cost more than on a wide face at this coverage. Only a metal atom that is added, bare or in a complex, may bond to spectators, and not if one of its ligands is their like. Any other bond to one counts as another species, and so as another step. Whether such a layer would form, or last at a process's temperature, isn't tested here. Each reactant and product is at its lowest found, in a cell of its own with the whole layer. But TaCl5* was sought by landing the free molecule, so a lower form may lie behind a barrier. A path may pass through such a form, and the values still count from the given one.", "the_layer_alone_in_rev-vdW-DF2": {"copies_by_their_bonds": {"N to 1 Si and 1 Ta": 3, "N to 1 Si": 3}}, "search": "The learned potential PET-MAD began 18 scans and 40 guesses with the bonds half made, tried tops in 64 further arrangements of the spectators, and refined the lowest. DFT tried 2 of its lowest paths, and a lower one may exist. Moves between sites, of the spectators too, are taken to be faster than the step.", "known_errors": ["Against 15 barriers of small molecules on Ru, Rh, Ir and NiAl, derived from measurements (three are those of functionals that match molecular beams, one of them RPBE), the mean absolute error was 0.41 eV (46% of the mean size) in rev-vdW-DF2, 0.50 (55%) in r²SCAN+rVV10, 0.35 (39%) in optB88-vdW and 0.16 (18%) in RPBE. On average rev-vdW-DF2 put the 7 from the gas 0.56 eV (77%) too low, the 5 splittings on the surface 0.29 eV (31%) too low and the 3 recombinations 0.28 eV (22%) too high. In rev-vdW-DF2, 29 differences between them of over 0.2 eV (0.87 on average) were 58% off, and 86% had the right sign. So rev-vdW-DF2 missed our pass mark (0.2 eV and 25%, with differences under 50% off and 85% right in sign). RPBE met it. Trends between faces are barely tested. No measured case had a halogen, a precursor or a large ligand, or was on Mo or a silicide.", "In all 26 whole reactions that were checked against tabulated enthalpies (of metal halides, carbonyls and RuO₄), all four methods put the way from the gaseous precursor to the film too far uphill, by a mean 1.6 to 1.9 eV a molecule (47% to 57% of the mean size). Their spread doesn't show this error, and how it's shared among the steps is unknown.", "That check is of clean faces. Among spectators only two values were checked, water's binding among O on Ru and CO's barrier to burning among O on Rh (with 0.44 of a layer, against the measured 0.5), and the mean absolute error was 0.18 eV (20% of the mean size) in rev-vdW-DF2, 0.33 (37%) in r²SCAN+rVV10, 0.18 (21%) in optB88-vdW and 0.27 (30%) in RPBE. These are too few for a pass.", "A lower arrangement may exist. A fragment that is no step's reactant has seldom had such a start.", "Of 161 random states and tops on covered faces, a search twice as long from another seed found one lower by over 0.1 eV for 29 (18%), by 1.12 eV at most, and only a higher one for 25. It found one for 1 of the 2 that had none.", "In 14 random cases with no spin in the narrower cells, VASP's r²SCAN+rVV10 gave the saddles' heights over their two ends within 0.008 eV of this program's on average (1.0% of their mean size), and 0.04 eV at worst."], "outcome": "On the lowest proposed path DFT found no saddle, and its start relaxed straight to the products. The top is no stationary point: DFT relaxed it with its reacting coordinates held where PET-MAD's path was highest, and with springs on any other bond within the adsorbate that was about to part.", "top_above_the_reactants_eV": {"covered": {"rev-vdW-DF2": 1.26, "r²SCAN+rVV10": 1.1, "optB88-vdW": 1.45, "RPBE": 3.44, "range": "2.34 eV, 129% of their mean size (0.35 eV without RPBE)"}, "clean": {"rev-vdW-DF2": 0.28, "r²SCAN+rVV10": 0.27, "optB88-vdW": 0.27, "RPBE": 0.24}}, "top_above_the_free_molecule_eV": {"covered": {"rev-vdW-DF2": 0.6, "r²SCAN+rVV10": 0.4, "optB88-vdW": 0.56, "RPBE": 3.78, "range": "3.38 eV, 253% of their mean size (0.20 eV without RPBE)", "signs": "agree"}, "clean": {"rev-vdW-DF2": -1.53, "r²SCAN+rVV10": -1.59, "optB88-vdW": -1.39, "RPBE": 0.18}}, "rates": {"about": "By transition-state theory, at kT/h over the highest in free energy of the top and the two sides, with no tunnelling, diffusion or count of equivalent paths. Where two fragments meet, a constant is per site, and is to be multiplied by both coverages. The adsorbate's atoms vibrate harmonically on a rigid slab, with imaginary modes and those under 50 cm⁻¹ raised to that, which understates the entropy of what is loosely bound. They leave out the layer's own vibrations and the entropy of its arrangements. The products apart have no energy here, so no rise to them is counted.", "°C": [200, 300, 400], "forward": {"rev-vdW-DF2_zero_point_change_to_the_top_eV": -0.01, "rev-vdW-DF2_prefactor_over_the_top_at_300_°C_per_s": "1.5e+11", "log10_rate_constant_per_s": {"rev-vdW-DF2": [-2.1, 0.2, 1.8], "r²SCAN+rVV10": [-0.5, 1.6, 3.0], "optB88-vdW": [-4.2, -1.5, 0.4], "RPBE": [-25.4, -19.0, -14.5], "range": [24.9, 20.6, 17.5], "range_without_RPBE": [3.7, 3.1, 2.6]}}, "from_the_gas": {"about": "Of an ideal gas that is trapped at every collision, and then either leaves or takes this step, on 15 sites a nm². It assumes a free way to where the path begins, which may be a ready hole in the layer, so the real chance may be orders of magnitude lower.", "collisions_per_site_and_s_at_10_Pa": [4300.0, 3900.0, 3600.0], "log10_chance_per_collision_if_the_way_in_is_free": {"rev-vdW-DF2": [-12.4, -11.1, -10.1], "r²SCAN+rVV10": [-10.2, -9.3, -8.6], "optB88-vdW": [-12.0, -10.8, -9.8], "RPBE": [-46.2, -39.0, -33.9], "range": [36.0, 29.7, 25.3], "range_without_RPBE": [2.2, 1.8, 1.5]}}}, "in_rev-vdW-DF2": {"apart": {"TaCl5*": "it lies clear of the slab", "Cl*": "Cl to 1 Si and 1 Ta"}, "along_the_path": {"top": {"eV_against_the_top_on_the_structures_mesh": 0.0, "parting_Ta1–Cl4_Å": 2.86, "bonded": "Ta to 3 Si and 1 Ta; Cl to 1 Si and 1 Ta; Cl to 1 Si; Cl to 1 Ta"}, "after": {"eV_against_the_top_on_the_structures_mesh": -0.22, "parting_Ta1–Cl4_Å": 3.68, "bonded": "Ta to 3 Si and 1 Ta; Cl to 1 Si and 1 Ta (×2); Cl to 1 Si"}}, "at_the_top": {"bonds_to_the_slab_Å": {"Ta1–Si(s)": [2.6, 2.83, 2.87], "Ta1–Ta(s)": [3.27], "Cl2–Ta(s)": [2.59], "Cl2–Si(s)": [2.63], "Cl3–Si(s)": [2.63], "Cl4–Ta(s)": [2.6]}, "own_bonds_Å": {"Ta1–Cl2": 2.9, "Ta1–Cl3": 2.46, "Ta1–Cl4": 2.86, "Ta1–Cl5": 2.33, "Ta1–Cl6": 2.4}, "bader_charge_e": -1.22, "bader_charges_e": {"Ta1": 1.73, "Cl2": -0.61, "Cl3": -0.59, "Cl4": -0.61, "Cl5": -0.56, "Cl6": -0.58}, "work_function_eV": {"the_layer_alone": 3.4, "with_it": 4.21}, "wavenumbers_cm-1": "55 63 76 86 92 98 114 118 134 144 152 169 185 227 238 267 293 355", "to_the_nearest_spectators_Å": ["Cl5–H(l) 2.31", "Cl2–H(l) 2.57", "Cl3–H(l) 2.83"], "structure_Å": "Ta1 0.00 0.00 1.24; Cl2 -0.14 -2.88 0.97; Cl3 0.18 2.24 2.23; Cl4 2.74 0.71 0.82; Cl5 -1.87 -0.58 2.50; Cl6 1.23 -0.67 3.18; Ta(s) 0.41 0.85 -1.90; Si(s) -1.98 -0.35 -0.81; Si(s) 1.10 -1.31 -0.72; Si(s) -0.88 2.30 -0.18; Ta(s) 0.20 -3.88 -1.39; Ta(s) 3.43 -0.30 -1.47; H(l) -4.04 -0.05 3.09; H(l) -0.31 -5.44 1.23; H(l) 2.75 3.41 2.48"}}, "notes": ["TaCl5* is bound differently on the clean face (Ta to 5 Si and 2 Ta; Cl to 1 Si (×2); Cl to 1 Ta (×2)), so the two faces' values are of unlike states.", "In RPBE the reactant lies above the free molecule at this structure, so barriers and rates from that state mean little there."], "notes_on_the_results": {"doubts": ["Another path has a saddle in rev-vdW-DF2, at +0.18 eV from this top."]}, "run_times": ["a search for a fragment's layers with the learned potential PET-MAD (195 atoms): 5,855 s on 16 vCPUs (Intel Xeon).", "anneals by molecular dynamics, and relaxations with a learned potential, and not DFT (141 atoms): 106 s on one shared H100.", "relaxations with a learned potential, and not DFT (141 atoms): 1 s on one shared H100.", "rev-vdW-DF2 relaxation of a slab in our DFT code, 5 runs (141 atoms): 194 to 1,194 s each on 16 vCPUs (AMD EPYC, Intel Xeon).", "rev-vdW-DF2 single point on a slab in our DFT code, with a search for lower electronic states, 3 runs (141 to 147 atoms): 39 to 803 s each on 16 vCPUs (AMD EPYC, Intel Xeon).", "a search for a fragment's poses with the learned potential PET-MAD (93 atoms): 1,652 s on 16 vCPUs (AMD EPYC).", "a search for a step's saddles with the learned potential PET-MAD, 2 runs (93 to 147 atoms): 763 to 2,325 s each on 16 vCPUs (AMD EPYC, Intel Xeon).", "a search for a fragment's poses among spectators with the learned potential PET-MAD (147 atoms): 1,514 s on 16 vCPUs (Intel Xeon).", "rev-vdW-DF2 search for a saddle and its ends in our DFT code, with the learned potential PET-MAD choosing the steps (147 atoms): 2,182 s on 16 vCPUs (Intel Xeon).", "r²SCAN+rVV10 single point on a slab in our DFT code, with a search for lower electronic states, 2 runs (141 to 147 atoms): 370 to 1,011 s each on 16 vCPUs (AMD EPYC, Intel Xeon).", "optB88-vdW single point on a slab in our DFT code, with a search for lower electronic states, 2 runs (141 to 147 atoms): 97 to 107 s each on 16 vCPUs (AMD EPYC).", "RPBE single point on a slab in our DFT code, with a search for lower electronic states, 2 runs (141 to 147 atoms): 106 to 116 s each on 16 vCPUs (AMD EPYC, Intel Xeon).", "rev-vdW-DF2 force constants of an adsorbate by finite differences in our DFT code (147 atoms): 3,145 s on 16 vCPUs (Intel Xeon)."]}